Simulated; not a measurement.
{"formula": "Ru5Al4Si", "space_group": "P4/mmm", "property": "optical response and colour of a metal", "method": {"name": "r²SCAN", "program": "dft", "known_error": "In our tests on 21 metals, its reflectance near 633 nm missed the measured one by 4 percentage points in the median, but by 19 to 28 in copper, TiN and AuAl₂, and in an earlier test by 38 in VN."}, "notes": ["The spectrum is that of independent particles, without local fields or spin–orbit coupling. The free electrons' damping isn't calculated, but taken as 0.1 eV. The transitions between bands are smeared by 0.1 eV, and their lifetimes, which would smooth peaks and dips, are left out.", "A reflectance is a flat surface's at normal incidence, and the colour is that of its mirror reflection in daylight. They and ε are means over polarisations. The film is free-standing and has that mean ε, and the sunlight is AM1.5G. The sphere is far smaller than the wavelength, and a value for a range is a mean over photon energy. The dip is the lowest clear local minimum from 390 to 750 nm, and its place is only rough.", "The lowest plasmon is taken as the first energy at which ε₁ rises through zero with an ε₂ under 2, or under 5 if that zero is sharp. The strongest peak of energy loss can lie far higher. Over 8 eV ε₁ often grazes zero, so the plasmon can be many eV wide, and another zero could have counted. Its energy hasn't been tested against measurement."], "values": {"unscreened_plasma_energy_of_free_electrons_eV": 7.09, "least_unscreened_plasma_energy_over_polarisations_eV": 6.26, "polarisation_of_plasmon_and_onset": "across c", "lowest_plasmon_eV": 23.41, "interband_onset_eV": null, "reflectance_percent": {"450 nm": 36, "550 nm": 24, "633 nm": 34, "650 nm": 44}, "permittivity_at_633_nm": {"ε1": -1.0, "ε2": 3.5}, "dip_in_reflectance": {"wavelength_nm": 580, "reflectance_percent": 23}, "interband_ε2": {"0.5 eV": 22, "0.75 eV": 6.3, "1 eV": 3.3, "1.25 eV": 2.3, "1.5 eV": 1.6, "2 eV": 3.1, "3 eV": 11, "5 eV": 6.6}, "plasmonic_quality_−ε1/ε2_at_633_nm": 0.3, "colour_CIELAB": {"L*": 58, "a*": 10, "b*": -13, "C*": 17}, "sunlight_absorbed_by_an_opaque_piece_percent": 35, "daylight_through_a_10_nm_film_percent": 60, "width_of_hyperbolic_range_eV": 0.0, "absorption_of_a_small_sphere_in_water_um2_per_um3": {"400 to 700 nm": 23, "700 to 1350 nm": 5.9}, "mean_interband_ε2_from_800_to_2500_nm": 5.1}, "structure": {"cell": {"a": 2.96, "c": 14.882}, "sites": [["Ru", "1a", 0, 0, 0], ["Ru", "2g", 0, 0, 0.202], ["Ru", "2g", 0, 0, 0.4065], ["Al", "2h", 0.5, 0.5, 0.1004], ["Al", "2h", 0.5, 0.5, 0.3006], ["Si", "1d", 0.5, 0.5, 0.5]], "relaxed_in": "r²SCAN", "starting_structure": "a calculated one from the Alexandria database"}, "ground_state": {"method": "r²SCAN", "program": "dft", "energy_above_hull_meV_per_atom": 13, "magnetic_order": "none"}, "notes_on_the_results": {"notes": ["The free electrons' plasma energy is 7.09 eV (7.5 across c and 6.3 along c). The plasmon is given for light polarised across c, where the crystal conducts best. That polarisation's ε₁ first rises through zero at 2.02 eV, but with an ε₂ of 3.7 that is too damped to count as a plasmon. With such a loss a zero counts only if its width is under a fifth of its energy, and this one's width is 0.42 eV. The lowest zero that is sharp, or has little loss, is the plasmon at 23.41 eV.", "Up to 8 eV, the mean ε₂ of the transitions between bands has local peaks of 12 at 4.0 eV and 9.9 at 7.2 eV. For light polarised across c, the ε₂ of the transitions between bands is already over 1 at 0.3 eV, the lowest energy that is looked at, so no onset is given. A clear window, in which it stays under 1 just above the plasmon, is looked for only where the plasmon lies under 5 eV.", "Between 0.5 and 5 eV, a small sphere of it in water absorbs with its most prominent peak at 1.84 eV, where its cross-section for each volume is 67 μm² per μm³ and ε is −3.7 + 2.8i for the polarisation that absorbs most. The sphere's plasmon needs ε₁ near −3.5 and a small ε₂.", "From 4.42 eV to 4.56 eV, ε₁ is negative for one polarisation and positive for another. But to count as hyperbolic it has to be larger in size than ε₂ in both, and no such range is 0.05 eV wide. Within that stretch it comes nearest at 4.51 eV, where ε is −0.25 + 9.8i across c and 0.27 + 10i along c."]}, "run_times": {"this_property": ["r²SCAN single point with independent-particle optics (10 atoms, 484 k-points, 242-point k-mesh for the optics, 117 bands, k·p interpolation between the k-points): 2.6 min on 4 vCPUs (AMD EPYC)."]}}